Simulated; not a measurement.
{"formula": "K4Ce3InS8", "space_group": "R-3m", "property": "electric field gradients and quadrupole couplings", "method": {"name": "r²SCAN+rVV10", "program": "dft", "known_error": "These runs use the DFT code's usual PAW data, as the ground state did."}, "notes": ["The gradients are for atoms at rest. Vzz is the tensor's principal value of largest size. A coupling is the size of eQVzz/h, for the isotope's tabulated quadrupole moment Q (Stone, IAEA, INDC(NDS)-0833, 2021). A site's number counts its element's sites in the structure's order.", "Spin–orbit coupling is left out, which can move the gradients at and beside Ce and In. In our tests it moved some heavy elements' by next to nothing, and Bi's in Bi₂Se₃ by over half.", "The gradients are those of the magnetic state, whose order, uneven filling of the orbitals or slight distortion can give a site a gradient or an asymmetry that the structure's symmetry forbids. Where it makes a site's atoms differ, the largest is given. An NQR line leaves out the hyperfine field of that order, which would split it.", "The remaining notes are on the crystal's structure and ground state.", "r²SCAN leaves the 4f electron of trivalent Ce at the Fermi level, which can make an insulator a metal. A partly filled 4f shell has several states in r²SCAN, and a calculation can end in one that is up to 0.1 eV per atom above the lowest.", "r²SCAN+rVV10 can give a metal moments that are too large, or that the real one lacks, and can choose the wrong order."], "caution": "The crystal's structure or ground state is in some doubt; see the notes after the results.", "values": {"sites": {"K1": {"Vzz_1e21_V_per_m2": -1.09, "asymmetry": 0.0, "isotope": "39K", "quadrupole_coupling_size_MHz": 1.59, "highest_NQR_line_MHz": 0.797}, "K2": {"Vzz_1e21_V_per_m2": -1.69, "asymmetry": 0.17, "isotope": "39K", "quadrupole_coupling_size_MHz": 2.46, "highest_NQR_line_MHz": 1.24}, "Ce": {"Vzz_1e21_V_per_m2": null}, "In": {"Vzz_1e21_V_per_m2": 0.52, "asymmetry": 0.0, "Vzz_axis": "along c", "isotope": "115In", "quadrupole_coupling_size_MHz": 9.78, "highest_NQR_line_MHz": 1.63}, "S1": {"Vzz_1e21_V_per_m2": 0.72, "asymmetry": 0.0, "isotope": "33S", "quadrupole_coupling_size_MHz": 1.21, "highest_NQR_line_MHz": 0.607}, "S2": {"Vzz_1e21_V_per_m2": 6.91, "asymmetry": 0.07, "isotope": "33S", "quadrupole_coupling_size_MHz": 11.6, "highest_NQR_line_MHz": 5.8}}}, "structure": {"cell": {"a": 8.269, "c": 21.849}, "sites": [["K", "3a", 0, 0, 0], ["K", "9e", 0.5, 0, 0], ["Ce", "9d", 0.5, 0, 0.5], ["In", "3b", 0, 0, 0.5], ["S", "6c", 0, 0, 0.2373], ["S", "18h", 0.1732, 0.8268, 0.0979]], "relaxed_in": "r²SCAN+rVV10", "starting_structure": "a calculated one from the Alexandria database"}, "ground_state": {"method": "r²SCAN+rVV10", "program": "dft", "energy_above_hull_meV_per_atom": 39, "magnetic_order": "ferromagnetic", "kind_of_order_is_decided_in_this_method": false}, "notes_on_the_results": {"notes": ["In 10²¹ V/m², Vzz comes out as +5.34 (asymmetry 0.16) at Ce. That isn't given as a value, since the f shell may be partly filled, and this calculation can't be relied on for which of its orbitals are filled.", "At K1, K2, S1 and S2, a coarser mesh of k-points may change the gradient by up to a quarter, or by 0.04 × 10²¹ V/m² where it is small.", "The remaining notes are on the crystal's structure and ground state.", "The magnetic order is undecided, since the lowest states are too close to rank with confidence."]}, "run_times": {"this_property": ["r²SCAN+rVV10 single point with electric field gradients (16 atoms, 448 k-points, spin-polarised): 3.7 min on 4 vCPUs (Intel Xeon).", "r²SCAN+rVV10 single point with electric field gradients on a coarser k-mesh as a check (16 atoms, 6×6×6 k-mesh, spin-polarised): 4.9 min on 4 vCPUs (Intel Xeon).", "Together these used 34 vCPU-minutes."]}}